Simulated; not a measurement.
{"formula": "ZnAs", "space_group": "P-1", "property": "band gap", "method": {"name": "HSE06, without phonons or spin–orbit coupling", "program": "dft", "known_error": "In our tests HSE06 closed several narrow gaps, of up to 0.3 eV, and an optical one of 0.75 eV. A zero can also be false where the real crystal has a lower symmetry."}, "values": {"band_gap_eV": 0.0}, "measured": ["Measured on ZnAs (Pbca): band gap 0.9 eV (diffuse reflectance)."], "structure": {"cell": {"a": 4.184, "b": 4.19, "c": 5.823, "alpha": 107.08, "beta": 91.12, "gamma": 119.58}, "sites": [["Zn", "2i", 0.2217, 0.0645, 0.2072], ["As", "2i", 0.095, 0.5573, 0.72]], "relaxed_in": "r²SCAN", "starting_structure": "a calculated one from the Alexandria database"}, "ground_state": {"method": "r²SCAN", "program": "dft", "energy_above_hull_meV_per_atom": 46, "band_gap_eV": 0.0, "magnetic_order": "none"}, "notes_on_the_results": {"notes": ["The valence and conduction bands overlap, by at least 0.03 eV.", "The remaining notes are on the crystal's structure and ground state.", "Another structure of this formula, a measured one (COD 4340532) in space group Pbca, lies 22 meV per atom below the crystal."]}, "run_times": {"this_property": ["HSE06 single point with band energies (4 atoms, 224 k-points, bands at 9 k-points): 2.1 min on 16 vCPUs (AMD EPYC)."]}}